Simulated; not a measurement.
{"formula": "LiCuThS3", "space_group": "Cmcm", "property": "relaxed structure and formation energy", "method": {"name": "r²SCAN", "program": "our DFT code", "known_error": "On compounds other than oxides and halides in our tests, it missed measured formation enthalpies by 0.06 eV per atom and volumes by 1.6% on average. Its competing phases and elements may have used any of our builds. Put on one zero, their energies agreed within 0.13 meV per atom in nine of ten, but about one magnetic run in fifty ended in another state."}, "notes": ["The values with spin–orbit coupling rest on a further run, with no atom moved. All the others leave it out. In our tests on ThN and ThTe, the coupling raised the formation energy by 0.01 eV per atom in our DFT code, but by 0.06 and 0.03 in VASP.", "The hull is built from a list of measured and predicted phases of these elements, in the same method. Most of those were relaxed by a learned potential and then loosely by DFT, which in a few left the potential's cell as it was.", "In our tests the cohesive energies of 22 transition metals missed by 0.4 eV per atom on average, and a compound carries its elements' errors in proportion.", "In our tests the cohesive energies of Th to Cm missed by up to 1 eV per atom.", "A label such as S1 counts that element's sites, in the structure's order.", "The formation energy is relative to bcc Li, fcc Cu, fcc Th and orthorhombic S₈.", "Our list of phases has no other structure of this formula, so none was compared.", "Thorium has no stable isotope, so this crystal is radioactive.", "r²SCAN puts Cu's and Ag's filled d levels too high, so such a compound's gap is typically 0.6 to 1.1 eV too narrow, and can close."], "values": {"formation_energy_eV_per_atom": -1.541, "energy_above_hull_meV_per_atom": 70, "cohesive_energy_eV_per_atom": 4.92, "band_gap_eV": 2.01, "gap_is_direct": false, "least_direct_gap_eV": 2.11, "density_g_per_cm3": 5.17, "volume_Å3_per_atom": 21.35, "magnetic_order": "none", "formation_energy_with_spin_orbit_eV_per_atom": -1.539, "band_gap_with_spin_orbit_eV": 2.0, "least_direct_gap_with_spin_orbit_eV": 2.1, "dimensions_of_bonding": 3, "is_polar": false, "nearest_neighbours_Å": {"Cu–S": 2.29, "Th–S": 2.77, "Li–S": 2.83}, "neighbours": {"Li": "6 S (2 at 2.83 and 4 at 2.96 Å) [LiS₆ trigonal prism]", "Cu": "4 S (2 at 2.29 and 2 at 2.39 Å) and 4 Th at 3.33 Å [CuS₄ tetrahedron, angles 102 to 112°]", "Th": "6 S (4 at 2.77 and 2 at 2.86 Å) and 4 Cu at 3.33 Å [ThS₆ octahedron, angles 86 to 94°]", "S1": "2 Cu at 2.39 Å (112° apart), 2 Li at 2.83 Å and 2 Th at 2.86 Å", "S2": "1 Cu at 2.29 Å, 2 Th at 2.77 Å and 2 Li at 2.96 Å"}, "shortest_distances_of_other_pairs_Å": {"Li–Cu": 3.35, "Li–Li": 3.97, "Cu–Cu": 3.97, "Th–Th": 3.97}, "lowest_mixture_of_other_formulas": [{"formula": "Cu2Th3S7", "space_group": "P6_3", "share_of_atoms": 0.667, "formation_energy_eV_per_atom": -1.822, "structure_is_by_analogy": true}, {"formula": "Li2S", "space_group": "Fm-3m", "share_of_atoms": 0.25, "formation_energy_eV_per_atom": -1.511, "structure_is_from": "the Materials Project"}, {"formula": "Cu3S2", "space_group": "P-42_1m", "share_of_atoms": 0.069, "formation_energy_eV_per_atom": -0.267, "structure_is_by_analogy": true}, {"formula": "Cu", "share_of_atoms": 0.014}], "energy_above_that_mixture_meV_per_atom": 70}, "structure": {"cell": {"a": 3.968, "b": 12.157, "c": 10.624}, "sites": [["Li", "4c", 0, 0.2475, 0.25], ["Cu", "4c", 0, 0.5227, 0.25], ["Th", "4a", 0, 0, 0], ["S", "4c", 0, 0.9132, 0.25], ["S", "8f", 0, 0.3587, 0.5826]], "relaxed_in": "r²SCAN", "before_relaxation": {"source": "a calculated one from the Open Quantum Materials Database", "space_group": "Cmcm", "cell": {"a": 3.959, "b": 12.069, "c": 10.571}, "sites": [["Li", "4c", 0, 0.2451, 0.25], ["Cu", "4c", 0, 0.5225, 0.25], ["Th", "4a", 0, 0, 0], ["S", "4c", 0, 0.911, 0.25], ["S", "8f", 0, 0.3567, 0.5819]]}}, "notes_on_the_results": {"notes": ["DFT reaches this structure both by itself and after a learned potential has taken the relaxation's first steps. No distortion of lower symmetry was looked for, except any that an order of spins or orbitals brings, so the crystal may be unstable against one.", "Through its 6 S, Li shares faces with 2 Li, edges with 3 Cu and 2 Th, and corners with 2 Cu and 8 Th. Through its 4 S, Cu shares edges with 3 Li and 4 Th, and corners with 2 Li and 2 Cu (Cu–S–Cu 112°). Through its 6 S, Th shares edges with 2 Li, 4 Cu and 2 Th, and corners with 8 Li and 2 Th (Th–S–Th 137°).", "No moments survive from a start with parallel spins.", "The band gap is indirect, from Γ to the zone-boundary point k = (0, 1, 0). The least direct gap lies at the zone-boundary point k = (0, 1, 0). Here k is in the reciprocal axes of the conventional cell."]}, "run_times": {"relaxation_and_ground_state": ["The learned potential PET-MAD, first guess at the structure, which DFT may not use (12 atoms): 12 s on 4 vCPUs (AMD EPYC).", "Our DFT code, r²SCAN single point, 3 runs (12 atoms): from 8 s (24 k-points) to 22 s (48 k-points, spin-polarised) on 4 vCPUs (Intel Xeon), summing to 50 s.", "Our DFT code, r²SCAN relaxation, 3 runs (12 atoms): from 14 s (24 k-points, 4 steps) to 29 s (48 k-points, 8 steps) on 4 vCPUs (Intel Xeon), summing to 63 s.", "Our DFT code, r²SCAN relaxation (12 atoms, 180 k-points, 2 steps): 5 s on 16 vCPUs (AMD EPYC).", "Our DFT code, r²SCAN single point with band energies, 2 runs (12 atoms, 48 k-points): 12 s (bands at 8 k-points) and 22 s (bands at 50 k-points) on 4 vCPUs (Intel Xeon).", "Our DFT code, r²SCAN+SOC single point with band energies (12 atoms, 24 k-points, bands at 9 k-points): 8 s on 16 vCPUs (Intel Xeon).", "Together these used 14 vCPU-minutes."]}}